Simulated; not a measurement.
{"formula": "MgAl2O4", "space_group": "Fd-3m", "property": "sound speeds, the Debye temperature, and rough estimates of the thermal conductivity", "method": {"name": "Christoffel's equation for sound, starting from the crystal as relaxed in PBEsol", "program": "dft", "run_in": "PBEsol", "by_quantity": ["Debye temperature, longitudinal speed of sound, transverse speed of sound: PBEsol, from the elastic constants"], "in_general": "The elastic constants, from strained cells in the ground state's own method, give the speeds and the Debye temperature. Cahill's model gives the conductivity of a glass, and Slack's formula a rough one for the crystal, with no scattering calculated and the anharmonicity guessed from Poisson's ratio. In our test on 51 measured crystals, with r²SCAN's elastic constants, Slack's was typically off by a factor of 2.6, either way. The ground state's own program gives the stresses. Our own scripts fit the elastic constants to them, and apply the published formulas."}, "structure": {"origin_choice": 2, "cell": {"a": 8.106}, "sites": [["Mg", "8a", 0.125, 0.125, 0.125], ["Al", "16d", 0.5, 0.5, 0.5], ["O", "32e", 0.2635, 0.2635, 0.2635]], "relaxed_in": "PBEsol", "starting_structure": "a measured one from the Crystallography Open Database"}, "values": {"longitudinal_sound_speed_of_a_polycrystal_in_km/s": 9.5, "shear_sound_speed_of_a_polycrystal_in_km/s": 5.25, "Debye_mean_of_the_sound_speeds_in_km/s": 5.76, "highest_sound_speed_in_any_direction_in_km/s": 10.34, "lowest_sound_speed_in_any_direction_in_km/s": 3.98, "acoustic_impedance_of_a_polycrystal_in_MRayl": 33.7, "Debye_temperature_from_the_elastic_constants_in_K": 810, "least_lattice_thermal_conductivity_at_300_K_by_Cahill's_model_in_W/(m_K)": 1.64, "lattice_thermal_conductivity_at_300_K_by_Slack's_formula_in_W/(m_K)": 15.1}, "notes_on_the_results": {"notes": ["Sound, from the elastic constants by the DFT code's PBEsol: in a polycrystal 9.50 km/s lengthwise and 5.25 in shear, from a bulk modulus of 190 GPa, a shear modulus of 98.0 GPa and a density of 3.55 g/cm³. Its acoustic impedance is 33.7 MRayl.", "The three waves' speeds in km/s are 8.63, 6.33 and 6.33 along a. Over all directions they range from 3.98 to 10.34.", "Debye temperature: 810 K, from a mean speed of 5.76 km/s, which is over the single crystal's directions and weights the slowest waves most.", "Cahill's model gives 1.64 W/(m K) at 300 K for the conductivity that its lattice would have as a glass, which is roughly the least that it could have.", "Slack's formula gives 15 W/(m K) at 300 K, for 14 atoms in the primitive cell and a Grüneisen parameter of 1.65, which is only guessed from Poisson's ratio, 0.28. No scattering of phonons was calculated."]}, "run_times": {"this_calculation": ["PBEsol relaxation in a fixed cell for the elastic constants, 3 runs (14 atoms, 5×5×5 k-mesh): from 2 s (1 step) to 11 s (5 steps) on 4 vCPUs (Intel Xeon), summing to 22 s."]}}